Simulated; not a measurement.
{"formula": "TiVAl2", "space_group": "P4/mmm", "property": "plasma frequency and Fermi velocity", "method": {"name": "r²SCAN", "program": "The DFT code and BoltzTraP2 26.3.1", "known_error": "In our tests on 28 metals, its plasma frequencies missed the measured ones by 13% in the median and were mostly too high, most of all in the magnets Fe and FeSn, at 1.7 and 2.6 times the measured."}, "notes": ["BoltzTraP2 interpolated the bands from 168 irreducible k-points. The sums over the Fermi surface are at 300 K, without spin–orbit coupling. The plasma frequency is Drude's, unscreened. All electrons are taken to have one mean free path λ, which isn't calculated. Correlations that make electrons heavier are left out.", "These are the figures of the magnetic order that is given, and can change much with that order."], "caution": "The crystal's structure or ground state is in some doubt; see the notes after the results.", "values": {"plasma_frequency_eV": 3.27, "rms_fermi_velocity_1e5_m_per_s": 3.67, "resistivity_times_mean_free_path_1e-16_ohm_m2": 18.7, "lowest_plasma_frequency_eV": 2.92, "highest_plasma_frequency_eV": 3.88, "resistivity_times_mean_free_path_along_best_axis_1e-16_ohm_m2": 16.3, "resistivity_times_mean_free_path_along_worst_axis_1e-16_ohm_m2": 20.2}, "structure": {"cell": {"a": 2.781, "c": 7.956}, "sites": [["Ti", "1a", 0, 0, 0], ["V", "1b", 0, 0, 0.5], ["Al", "2h", 0.5, 0.5, 0.2563]], "relaxed_in": "r²SCAN", "starting_structure": "a calculated one from the Materials Project"}, "ground_state": {"method": "r²SCAN", "program": "dft", "energy_above_hull_meV_per_atom": 28, "magnetic_order": "antiferromagnetic"}, "notes_on_the_results": {"notes": ["The plasma frequency is 2.92 eV in the ab plane and 3.88 along c, with a root mean square of 3.27. On their own k-mesh, these sums have 0.47 states per eV and atom at the Fermi level.", "The resistivity times λ is 20.2 × 10⁻¹⁶ Ω m² in the ab plane and 16.3 along c, with a harmonic mean of 18.7.", "The remaining notes are on the crystal's structure and ground state.", "Only some starts reach its moments, and DFT often gives such a metal moments that the real one lacks, so this one's may not be real."]}, "run_times": {"this_property": ["r²SCAN single point with band energies, 3 runs (8 atoms, 810 k-points, spin-polarised): from 9 s (bands at 72 k-points) to 15 s (bands at 320 k-points) on 16 vCPUs, summing to 33 s.", "BoltzTraP2, band interpolation and Boltzmann transport, 2 runs (8 atoms, 12 bands): 5 s (72 irreducible k-points) and 6 s (168 irreducible k-points) on 4 vCPUs (AMD EPYC).", "Together these used 9.5 vCPU-minutes."]}}